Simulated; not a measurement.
{"formula": "YP3O9", "space_group": "C222_1", "property": "relaxed structure and formation energy", "method": {"name": "r²SCAN", "program": "dft", "known_error": "On oxides and halides in our tests, it missed measured formation enthalpies by 0.07 eV per atom and volumes by 1% on average. Its competing phases and elements may have used any of our builds. Put on one zero, their energies agreed within 0.13 meV per atom in nine of ten, but about one magnetic run in fifty ended in another state."}, "notes": ["A learned potential took the relaxation's first steps, and DFT finished it. No distortion of lower symmetry was looked for, except any that an order of spins or orbitals brings, so the crystal may be unstable against one.", "The hull is built from a list of measured and predicted phases of these elements, in the same method. Most of those were relaxed by a learned potential and then loosely by DFT, which in a few left the potential's cell as it was.", "In our tests the cohesive energies of 22 transition metals missed by 0.4 eV per atom on average, and a compound carries its elements' errors in proportion.", "A label such as P1 counts that element's sites, in the structure's order.", "The formation energy is relative to hcp Y (ferromagnetic in r²SCAN, unlike the real metal; the moments lower that metal by about 40 meV per Y atom), black P (measured enthalpies usually start from red P or else from white P, which lies higher) and O₂ molecules.", "The gap in r²SCAN is typically 20 to 30% too narrow, by our tests."], "values": {"formation_energy_eV_per_atom": -2.723, "energy_above_hull_meV_per_atom": 11, "cohesive_energy_eV_per_atom": 5.79, "band_gap_eV": 6.41, "gap_is_direct": true, "least_direct_gap_eV": 6.41, "density_g_per_cm3": 3.29, "volume_Å3_per_atom": 12.66, "magnetic_order": "none", "dimensions_of_bonding": 3, "is_polar": false, "nearest_neighbours_Å": {"P–O": 1.48, "Y–O": 2.28}, "neighbours": {"Y": "8 O at 2.28 to 2.63 Å [distorted YO₈ triangular dodecahedron]", "P1 and P2": "4 O at 1.48 to 1.60 Å", "O1 and O3": "2 P at 1.58 to 1.60 Å (137 to 138° apart)", "O2 and O5": "1 P at 1.48 Å and 1 Y at 2.28 to 2.29 Å", "O4": "1 P at 1.50 Å and 2 Y at 2.37 and 2.63 Å"}, "lowest_mixture_of_other_formulas": [{"formula": "YP5O14", "space_group": "C2/c", "share_of_atoms": 0.513, "formation_energy_eV_per_atom": -2.54, "structure_is_from": "the Materials Project"}, {"formula": "Y2P4O13", "space_group": "C222_1", "share_of_atoms": 0.487, "formation_energy_eV_per_atom": -2.906, "structure_is_from": "the Materials Project"}], "energy_above_that_mixture_meV_per_atom": -5}, "measured": ["Measured on YP3O9 (P21/m): volume 14.33 Å³/atom (diffraction)."], "structure": {"cell": {"a": 8.402, "b": 10.953, "c": 7.153}, "sites": [["Y", "4a", 0.1237, 0, 0], ["P", "4a", 0.7495, 0, 0], ["P", "8c", 0.0136, 0.3229, 0.457], ["O", "4b", 0, 0.3748, 0.25], ["O", "8c", 0.0163, 0.19, 0.0358], ["O", "8c", 0.1368, 0.3896, 0.9502], ["O", "8c", 0.1516, 0.0213, 0.6723], ["O", "8c", 0.1623, 0.3726, 0.5385]], "relaxed_in": "r²SCAN", "before_relaxation": {"source": "a calculated one from the Alexandria database", "space_group": "C222_1", "cell": {"a": 8.498, "b": 11.079, "c": 7.246}, "sites": [["Y", "4a", 0.1271, 0, 0], ["P", "4a", 0.7502, 0, 0], ["P", "8c", 0.0121, 0.3217, 0.4572], ["O", "4b", 0, 0.3709, 0.25], ["O", "8c", 0.0186, 0.1896, 0.0308], ["O", "8c", 0.138, 0.3893, 0.9526], ["O", "8c", 0.1516, 0.0193, 0.6723], ["O", "8c", 0.1602, 0.3724, 0.5371]]}}, "notes_on_the_results": {"notes": ["Through its 8 O, Y shares edges with 2 Y and 1 P, and corners with 6 P. Through its 4 O, P1 shares an edge with 1 Y, and corners with 2 Y and 2 P (P–O–P 137°). Through its 4 O, P2 shares corners with 2 Y and 2 P (P–O–P 137 to 138°).", "The crystal lies 11 meV per atom above another structure of this formula, a measured one (COD 1533452) in space group P2_1/m. That structure has a formation energy of −2.734 eV per atom and 14.4 Å³ per atom, and is listed with 52 atoms in its primitive cell. On its own mesh of k-points, that structure's gap is 6.6 eV in r²SCAN.", "The relaxed crystal is itself among the listed phases, one built by analogy.", "No moments survive from a start with parallel spins.", "The band gap is direct, at Γ. The valence bands are as high at the zone-boundary point k = (0, 0, 0.5), to within 0.01 eV. Here k is in the reciprocal axes of the conventional cell."]}, "run_times": {"relaxation_and_ground_state": ["The learned potential PET-MAD, first guess at the structure, which DFT may not use (26 atoms): 24 s on 4 vCPUs (AMD EPYC).", "r²SCAN single point (26 atoms, 32 k-points, spin-polarised): 25 s on 4 vCPUs (AMD EPYC).", "r²SCAN single point (26 atoms, 128 k-points): 15 s on 16 vCPUs (AMD EPYC).", "r²SCAN relaxation (26 atoms, 32 k-points, 6 steps): 13 s on 16 vCPUs (AMD EPYC).", "r²SCAN single point with band energies (26 atoms, 32 k-points, bands at 58 k-points): 20 s on 16 vCPUs (AMD EPYC).", "r²SCAN single point with band energies (26 atoms, 32 k-points, bands at 16 k-points): 22 s on 4 vCPUs (AMD EPYC).", "Together these used 18 vCPU-minutes."]}}